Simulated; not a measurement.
{"formula": "NbWO5", "space_group": "C2/c", "property": "effective masses", "method": {"name": "r²SCAN+U without spin–orbit coupling or phonons, as the bare bands' conductivity masses, averaged over each edge's carriers at 300 K", "program": "The DFT code and BoltzTraP2 26.3.1"}, "notes": ["A carrier's mass is the harmonic mean over directions.", "The distance to the next band is the least at one k-point, among the states within 0.1 eV of the edge.", "Spin–orbit coupling on its heavy atoms can change the masses markedly.", "The moments are held in their order, which a real crystal may have lost at 300 K. Another order, even of nearly the same energy, can halve or double a heavy mass.", "Values are capped at 50 mₑ. A heavier mass is only rough, and the interpolation's noise can make it far too light.", "These masses can depend strongly on the U, and with the same U two codes differed by a quarter in one of our tests. Real carriers in such a crystal may hop as small polarons, which are left out.", "The remaining notes are on the crystal's structure and ground state.", "The gap in r²SCAN+U may be too narrow, but a U on Mo or W can also open a gap in a crystal that is really a metal.", "The magnetic orders were compared without spin–orbit coupling, which is strong on W, and can change which is lowest.", "r²SCAN+U can choose the wrong magnetic order, or give one to a crystal that really has none.", "A U can give moments to a compound with one d electron that really has none, as it does the metal SrVO₃, and VO₂, whose ions really pair."], "caution": "Some of these results are doubtful; see the notes after them.", "values": {"electron_mass_mₑ": 0.79, "electron_masses_by_direction_mₑ": {"at 4° from the normal to the bc plane": 0.4, "along b": 1.1, "at 4° from c": 2.6}, "electron_density_of_states_mass_mₑ": 2.4, "effective_density_of_conduction_states_at_300_K_per_cm3": 9.4e+19, "distance_to_the_next_conduction_band_of_its_spin_eV": 0.24, "hole_mass_mₑ": 5.2, "hole_masses_by_direction_mₑ": {"along b": 2.0, "at 3° from c": 14, "at 3° from the normal to the bc plane": "over 50"}, "hole_density_of_states_mass_mₑ": 13, "effective_density_of_valence_states_at_300_K_per_cm3": 1.1e+21, "distance_to_the_next_valence_band_of_its_spin_eV": 0.06}, "structure": {"cell": {"a": 8.444, "b": 6.241, "c": 7.198, "beta": 115.28}, "sites": [["Nb", "4e", 0, 0.4767, 0.25], ["W", "4a", 0, 0, 0], ["O", "4e", 0, 0.142, 0.25], ["O", "8f", 0.0183, 0.3141, 0.9512], ["O", "8f", 0.2438, 0.032, 0.633]], "relaxed_in": "r²SCAN+U (U = 3 eV on W)", "starting_structure": "a calculated one from the Alexandria database"}, "ground_state": {"method": "r²SCAN+U", "program": "dft", "energy_above_hull_meV_per_atom": 32, "magnetic_order": "antiferromagnetic"}, "notes_on_the_results": {"notes": ["Holes: 2.01 mₑ along b, 14.2 at 3° from c and 120 at 3° from the normal to the bc plane, with a harmonic mean of 5.20. Their density-of-states mass, with all bands and valleys, is 12.6 mₑ. At the edge's own wavevector, the next band of its spin lies 0.40 eV lower. Among the states within 0.1 eV of the edge, that vertical distance falls to about 0.06 eV.", "The magnetic cell is twice as large as the crystal's primitive cell. That folds the bands, so the next band can be the same one, brought from another wavevector.", "The remaining notes are on the crystal's structure and ground state.", "Two compounds that might be among its lowest competing phases, W₈O₂₁ (from the Materials Project, space group Pbam, with 116 atoms in its primitive cell) and W₂₅O₇₃ (from the Materials Project, space group P2/c, with 196 atoms in its primitive cell), went uncalculated, so the energy above the hull may be too low."], "on_the_method": {"known_error": "We have no test on magnets or on bands as narrow as its holes', whose masses depend strongly on the functional and the U, and whose real carriers often hop as small polarons."}}, "run_times": {"this_property": ["r²SCAN+U single point with band energies, 6 runs (28 atoms, 144 k-points, spin-polarised): from 57 s (bands at 1 k-point) to 8.2 min (bands at 264 k-points) on 16 vCPUs, summing to 21 min.", "BoltzTraP2, band interpolation and Boltzmann transport (28 atoms, 10 bands, 579 irreducible k-points): 5 s on 4 vCPUs (AMD EPYC).", "Together these used 5.6 vCPU-hours."]}}